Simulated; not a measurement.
{"formula": "Ti2ZnGa3", "space_group": "Cmmm", "property": "orbital make-up of the electronic states", "method": {"name": "r²SCAN, with Löwdin's projections of the states", "program": "our DFT code", "known_error": "In our tests on 61 crystals, our DFT code and VASP agreed within 0.05 eV on a centre and 1 point on a share nine times in ten, but another choice of orbitals often changes a share by 10 to 60% of itself, and typically moves a centre by 0.1 eV, or by 0.3 for an early metal's d and 0.7 for a metal's p."}, "notes": ["Our DFT code projects the states on free atoms' orbitals, made orthogonal by Löwdin's method, and our own script averages over energy, so counts and shares are approximate.", "A shell's centre is the mean energy of the middle 80% of its filled states, over all its element's atoms, and its marks are the means around their 10% and 90% points. Its count includes its share of the bonds, so a formally empty shell has one too.", "In our tests against measurement (in arXiv:1505.05245 and arXiv:2007.11150), r²SCAN put the d states of Zn and Cd 1.6 to 3.2 eV too high.", "Energies are from the Fermi level, and states are counted down to −17 eV. A shell may have gaps between its marks, so its centre is a mean and needn't be a level. Weight in a distant band can pull a mark far out, and the centre too.", "Densities of states are of both spins, and are converged to about 5%, except beside narrow peaks and in dips. Those at the Fermi level are averaged over about 0.1 eV, so beside a steep edge they take in its tail.", "The rest of the states lies in shells that aren't named, such as most elements' outer s, or in no orbital, as between the atoms. Most metals' empty p shells aren't projected on, so their neighbours' counts and shares take in part of that weight."], "structure": {"cell": {"a": 3.792, "b": 12.101, "c": 3.967}, "sites": [["Ti", "4i", 0, 0.3421, 0], ["Zn", "2c", 0.5, 0, 0.5], ["Ga", "2a", 0, 0, 0], ["Ga", "4j", 0, 0.1731, 0.5]], "relaxed_in": "r²SCAN", "starting_structure": "a calculated one from the Alexandria database"}, "values": {"filled_shells": {"Ti 3d": {"electrons_per_atom": 3.1, "centre_eV": -1.68, "lower_mark_eV": -5.0, "upper_mark_eV": -0.4}, "Zn 3d": {"electrons_per_atom": 9.9, "centre_eV": -7.75, "lower_mark_eV": -8.1, "upper_mark_eV": -7.3}, "Ga 4s": {"electrons_per_atom": 1.1, "centre_eV": -6.87, "lower_mark_eV": -9.9, "upper_mark_eV": -2.7}, "Ga 4p": {"electrons_per_atom": 2.5, "centre_eV": -3.64, "lower_mark_eV": -8.2, "upper_mark_eV": -1.0}}, "states_at_the_fermi_level_per_eV_per_atom": 0.42, "mean_states_per_eV_per_atom_in_ranges_from_the_fermi_level": {"−1.5 to 0 eV": 0.54, "−0.3 to 0 eV": 0.4, "0 to 0.3 eV": 0.43, "0 to 1.5 eV": 0.54}, "shares_at_the_fermi_level_percent": {"Ti 3d": 74, "Ga 4p": 18, "Ga 4s": 2, "the rest": 6}, "states_at_the_fermi_level_per_eV_per_atom_of_its_element": {"Ti 3d": 0.93, "Zn 3d": 0.012, "Ga 4s": 0.015, "Ga 4p": 0.15}}, "ground_state": {"method": "r²SCAN", "program": "our DFT code", "energy_above_hull_meV_per_atom": 0, "magnetic_order": "none"}, "notes_on_the_results": {"notes": ["Within 1.5 eV of the Fermi level the density of states, per eV and atom and averaged over about 0.1 eV, is highest (0.95) at +1.35 eV. Within 1.5 eV of the Fermi level it is lowest (0.29) at +0.55 eV."]}, "run_times": {"this_property": ["Our DFT code, r²SCAN single point with density of states (6 atoms, 900 k-points, 5,508-point k-mesh for the density of states): 22 s on 16 vCPUs (AMD EPYC)."]}}